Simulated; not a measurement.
{"formula": "NaNd2OsO6", "space_group": "P2_1/c", "property": "Bader charges", "method": {"name": "r²SCAN, with Bader's analysis of the density", "program": "our DFT code", "known_error": "In our tests on ten compounds of lanthanides with 4f in the core, our DFT code's charge on the lanthanide was 0.03 to 0.08 e higher than VASP's, and no other element's differed by more."}, "notes": ["A Bader charge is not an oxidation state: in a salt it's usually smaller, and in an alloy it also counts how the atoms share the space.", "Our own script averages the atoms' charges, and gives any maximum of the density on a bond between two like atoms of a non-metal or metalloid to those atoms.", "The values leave out spin–orbit coupling.", "The remaining notes are on the crystal's structure and ground state.", "Nd is calculated as trivalent, with its 4f electrons held in the core, so their moment and levels are left out. Its PAW file is pslibrary's, regenerated with an added f projector that was set by agreement with VASP.", "With spin–orbit coupling a gap in r²SCAN is usually too narrow, so it needn't be nearer the real one than the gap without.", "The ground state's values with spin–orbit coupling are our DFT code's without it, plus the changes that VASP finds in r²SCAN, since our DFT code can't add it with our PAW files that hold 4f electrons in the core.", "The magnetic orders were compared without spin–orbit coupling, which is strong on Os, and can change which is lowest.", "r²SCAN can choose the wrong magnetic order, or give one to a crystal that really has none."], "caution": "The crystal's structure or ground state is in some doubt; see the notes after the results.", "structure": {"cell": {"a": 5.52, "b": 5.935, "c": 9.6, "beta": 124.08}, "sites": [["Na", "2a", 0, 0, 0], ["Nd", "4e", 0.2259, 0.0716, 0.7471], ["Os", "2d", 0.5, 0, 0.5], ["O", "4e", 0.1564, 0.1742, 0.4486], ["O", "4e", 0.2678, 0.7189, 0.433], ["O", "4e", 0.3864, 0.0481, 0.2684]], "relaxed_in": "r²SCAN", "starting_structure": "a measured one from the Crystallography Open Database"}, "values": {"mean_charges_e": {"Na": 0.86, "Nd": 2.22, "Os": 2.29, "O": -1.26}, "mean_basin_volumes_Å3": {"Na": 7.0, "Nd": 16.4, "Os": 10.5, "O": 13.3}}, "ground_state": {"method": "r²SCAN", "program": "our DFT code", "energy_above_hull_meV_per_atom": 0, "magnetic_order_without_4f_moments": "antiferromagnetic"}, "notes_on_the_results": {"notes": ["The remaining notes are on the crystal's structure and ground state.", "The ground state's band edges weren't searched for again with spin–orbit coupling, so its gap with that may be too wide.", "Without a U, the gap in r²SCAN of a compound with moments on an open d shell can be several times too narrow."]}, "run_times": {"this_property": ["Our DFT code, r²SCAN single point with Bader charges (20 atoms, 160 k-points, spin-polarised): 47 s on 16 vCPUs (AMD EPYC)."]}}